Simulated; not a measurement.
{"formula": "KIO3", "space_group": "R3m", "property": "the electronic and static permittivities, Born charges and optical vibrations at Γ", "method": {"name": "the dielectric response, starting from the crystal as relaxed in PBE0", "program": "our DFT code", "run_in": "PBE0", "as_run": ["Our DFT code calculated the response to a field and the vibrations at Γ by perturbation theory in PBE0, for the relaxed crystal."], "by_quantity": ["birefringence: PBE0, of the electrons alone, at long wavelengths; in size", "refractive index: PBE0, of the electrons alone, at long wavelengths"], "in_general": "Perturbation theory gives the electronic permittivity and, except in most magnets, the Born charges. Where it can't take the ground state's functional, another stands in. Harmonic vibrations give the ions' part. Against measurements, r²SCAN's electronic permittivity was typically 5% off (HSE06's 2%), at worst 31% high or 66% low, and the top frequency 3%. Across 120 crystals, r²SCAN's static permittivity was typically 4% off below 20, and 21% above. Our DFT code gives the electrons' response and force constants. A repeat uses VASP. Our own scripts take slopes where runs give only forces or Berry phases, impose symmetry and sum rules, find the modes, and apply Gonze and Lee's formulas.", "caveats": ["At room temperature the crystal is triclinic, so a measurement may be of that form and not of this one."]}, "notes": ["Our DFT code calculated the response to a field and the vibrations at Γ by perturbation theory in PBE0, for the relaxed crystal."], "values": {"electronic_permittivity": 3.02, "static_permittivity": 9.2, "refractive_index": 1.738, "birefringence": 0.122, "lowest_optical_vibration_at_Γ_in_cm⁻¹": 79, "highest_vibration_at_Γ_without_the_longitudinal_shift_in_cm⁻¹": 789, "highest_vibration_at_Γ_with_the_longitudinal_shift_in_cm⁻¹": 841}, "structure": {"cell": {"a": 6.283, "c": 8.077}, "sites": [["K", "3a", 0, 0, 0], ["I", "3a", 0, 0, 0.5126], ["O", "9b", 0.1466, 0.8534, 0.4084]], "relaxed_in": "PBE0", "starting_structure": "a calculated one from the Materials Project"}, "notes_on_the_results": {"notes": ["Electronic permittivity ε∞, with the ions held: 3.16 in the plane of a and b and 2.74 along c, with a mean of 3.02. Well below the gap and above the vibrations, the mean gives a refractive index of 1.738, and the birefringence is 0.122, with the lower index for a field along c.", "Born charges in e, as means over directions: K +1.24, I +3.51 (principal values +2.77, +3.88 and +3.88), O −1.58 (principal values −2.87, −0.95 and −0.93). For a shift and a field along c they are +1.19, +2.77 and −1.32.", "Static permittivity, with the ions free and the cell held: 10.2 in the plane of a and b and 7.18 along c, with a mean of 9.20. Of the 6.18 that the ions add to the mean, 3.90 comes from the vibration at 79 cm⁻¹ (kinetic energy 79% K and 12% O), 1.15 from that at 87 cm⁻¹ (82% K and 13% I) and 0.51 from that at 752 cm⁻¹ (87% O and 13% I). The polar vibrations' mean frequency, weighted by what each adds and taken over inverse squares, is 89 cm⁻¹.", "Optical vibrations at Γ, without the longitudinal shift, in cm⁻¹: 79* (×2), 87*, 100, 164* (×2), 301* (×2), 350*, 752* (×2), 789*. Those marked * are infrared-active. The lowest one's kinetic energy is 79% K and 12% O, and the highest one's 92% O. With the field that a long polar wave brings, the highest frequency in any direction is 841 cm⁻¹, and that vibration's kinetic energy is 86% O and 13% I."]}, "run_times": {"this_calculation": ["Our DFT code, PBE0 DFPT Γ-point phonons with their ground state (5 atoms, 108 k-points): 4.5 min on 16 vCPUs (Intel Xeon).", "Our DFT code, PBE0 single point (5 atoms, 32 k-points): 6 s on 16 vCPUs (AMD EPYC).", "Our DFT code, PBE0 DFPT permittivity and Born charges with their ground state, 2 runs (5 atoms): 26 s (32 k-points) and 55 s (108 k-points) on 16 vCPUs.", "Together these used 94 vCPU-minutes."]}}